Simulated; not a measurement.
{"formula": "Ba2Cu3RhF12", "space_group": "R-3m", "property": "band gap", "method": {"name": "HSE06, without phonons or spin–orbit coupling", "program": "The DFT code, with its own PAW data", "known_error": "In our tests on 44 magnetic insulators of 3d metals, HSE06 missed the measured gap, mostly an edge of absorption, by 0.7 eV on average, and was usually too wide."}, "notes": ["The remaining notes are on the crystal's structure and ground state.", "Without a U, r²SCAN can turn an insulating oxide or halide with moments into a metal.", "r²SCAN can give a metal moments that are too large, or that the real one lacks, and can choose the wrong order."], "caution": "The crystal's structure or ground state is in some doubt; see the notes after the results.", "structure": {"cell": {"a": 5.829, "c": 26.628}, "sites": [["Ba", "6c", 0, 0, 0.3835], ["Cu", "9d", 0.5, 0, 0.5], ["Rh", "3a", 0, 0, 0], ["F", "18h", 0.1578, 0.8422, 0.2044], ["F", "18h", 0.1663, 0.8337, 0.961]], "relaxed_in": "r²SCAN", "starting_structure": "a calculated one from the Alexandria database"}, "values": {"band_gap_eV": 0.19, "gap_type": null, "least_direct_gap_eV": null, "sizes_of_the_largest_moments_within_atomic_spheres_μB": {"Cu": 0.65}}, "ground_state": {"method": "r²SCAN", "program": "dft", "energy_above_hull_meV_per_atom": 109, "band_gap_eV": 0.0, "magnetic_order": "ferromagnetic", "kind_of_order_is_decided_in_this_method": false}, "notes_on_the_results": {"notes": ["By itself the majority spin has a gap of 4.35 eV, and the minority spin one of 0.19.", "The band edges were sought over the whole zone, but the least direct gap wasn't.", "HSE06's state is the lowest that the DFT code found in a search among other orbitals, spin states and valences, in the ground state's cell and magnetic order.", "It lies 0.8 meV per atom below the state that HSE06 reaches without a search, which has no gap.", "So the result hangs on a very small difference in energy.", "Atoms of Cu whose moments are alike in size in r²SCAN, at about 0.53 μB, have from 0.36 to 0.65 μB in it.", "Its electrons have less symmetry than the structure, which wasn't relaxed in that state.", "A distortion would probably widen the gap.", "The search can miss a lower state, and doesn't try orders of the charges or orbitals that need a larger cell.", "The gap is from a k-mesh of 64 points, and changes by under 1% on one of 242.", "The remaining notes are on the crystal's structure and ground state.", "The magnetic order is undecided, since the lowest states are too close to rank with confidence.", "The ground state's Fermi level lies less than 0.1 eV above a gap of about 0.8 eV, with 1 electron between them for every 18 atoms, and about 0.4 eV below a gap of about 1.6 eV, with 2 holes between them for every 18 atoms."]}, "run_times": {"this_property": ["HSE06 single point (18 atoms, 64 k-points, spin-polarised): 1.7 min on 16 vCPUs (Intel Xeon).", "HSE06 search for a lower state of the electrons (18 atoms, 64 k-points, spin-polarised): 32 min on 16 vCPUs (Intel Xeon).", "HSE06 single point with a search for the band edges (18 atoms, 64 k-points, spin-polarised): 4.7 min on 16 vCPUs (Intel Xeon).", "HSE06 single point with a search for the band edges, on a denser k-mesh (18 atoms, 242 k-points, spin-polarised): 8.7 min on 16 vCPUs (Intel Xeon).", "Together these used 13 vCPU-hours."]}}